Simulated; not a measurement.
{"formula": "Ti6WIn", "space_group": "R-3m", "property": "Bader charges", "method": {"name": "r²SCAN, with Bader's analysis of the density", "program": "our DFT code", "known_error": "In our tests on over 100 crystals, our DFT code's and VASP's mean charges of an element differed by 0.01 e in the median, and by about 0.3 e at most, in perchlorates, where our DFT code's match a calculation with all the electrons."}, "notes": ["Sites are numbered by element in the order of the structure's list, and are given only where an element's atoms differ by 0.05 e or more.", "A Bader charge is not an oxidation state: in a salt it's usually smaller, and in an alloy it also counts how the atoms share the space.", "Our own script averages the atoms' charges, and gives any maximum of the density on a bond between two like atoms of a non-metal or metalloid to those atoms.", "Electrons between the atoms, as in an electride, count as an atom's unless the density has a maximum there.", "The values leave out spin–orbit coupling.", "The remaining notes are on the crystal's structure and ground state.", "r²SCAN can give a metal moments that are too large, or that the real one lacks, and can choose the wrong order."], "structure": {"cell": {"a": 4.651, "c": 22.636}, "sites": [["Ti", "6c", 0, 0, 0.1165], ["Ti", "6c", 0, 0, 0.2485], ["Ti", "6c", 0, 0, 0.3674], ["W", "3a", 0, 0, 0], ["In", "3b", 0, 0, 0.5]], "relaxed_in": "r²SCAN", "starting_structure": "a calculated one from the Alexandria database"}, "values": {"mean_charges_e": {"Ti": 0.74, "W": -2.73, "In": -1.7}, "charges_of_unlike_sites_e": {"Ti1": 0.67, "Ti2": 0.57, "Ti3": 0.97}, "mean_basin_volumes_Å3": {"Ti": 13.7, "W": 30.4, "In": 28.7}}, "ground_state": {"method": "r²SCAN", "program": "our DFT code", "energy_above_hull_meV_per_atom": 14, "magnetic_order": "antiferromagnetic"}, "run_times": {"this_property": ["Our DFT code, r²SCAN single point with Bader charges (16 atoms, 392 k-points, spin-polarised): 73 s on 16 vCPUs (Intel Xeon)."]}}